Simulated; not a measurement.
{"material": "amorphous Si₃₆Al₃₂Ti₂₅P₇ oxide", "nominal_atomic_percent": {"Al": 11.13, "O": 65.22, "P": 2.43, "Si": 12.52, "Ti": 8.7}, "how_its_cells_were_made": "The learned potential PET-MAD-S 1.6 cooled 6 melts of about 101 atoms (starting temperature 3900 to 4300 K) at 86 to 94 K/ps, with its pressure corrected to DFT's, to 45% of their starting temperature, and then to 300 K in a few ps. VASP, in r²SCAN+rVV10 without spin, then relaxed each glass's atoms and volume at 0 K. Springs kept the hot anions from pairing. So fast a quench leaves more disorder than a real glass has, and the composition may really crystallise or unmix.", "cell": "Number 6 of 6. One cell's values scatter about the glass's.", "atoms_in_the_cell": {"Al": 10, "O": 64, "P": 2, "Si": 13, "Ti": 9}, "structure": {"method": "A learned potential's quench, last relaxed in r²SCAN+rVV10 by our DFT code.", "cubic_cell_side_angstrom": 10.74, "positions_angstrom": {"Al": [[9.34, 3.32, 0.86], [0.13, 2.61, 3.57], [4.87, 0.94, 2.26], [8.04, 4.1, 3.09], [9.79, 7.1, 2.81], [6.79, 5.3, 0.41], [4.26, 8.3, 10.27], [8.16, 1.74, 9.03], [3.0, 2.02, 10.59], [5.91, 2.71, 4.86]], "O": [[5.27, 10.42, 7.81], [9.15, 4.34, 5.55], [8.66, 8.47, 9.39], [8.05, 5.21, 7.7], [0.2, 3.29, 7.1], [9.68, 10.12, 6.94], [9.54, 8.68, 3.5], [0.83, 3.81, 4.6], [5.35, 4.5, 10.73], [10.48, 4.2, 10.68], [6.58, 3.87, 6.04], [8.67, 1.7, 0.23], [8.45, 6.02, 3.36], [5.52, 9.22, 5.51], [5.03, 4.16, 8.19], [4.86, 2.37, 3.34], [6.83, 8.32, 7.62], [2.28, 3.53, 10.74], [8.07, 10.58, 4.93], [0.57, 5.79, 6.25], [4.41, 8.11, 1.27], [8.44, 2.45, 7.28], [7.86, 4.21, 1.24], [9.9, 1.13, 8.76], [3.01, 9.46, 9.91], [0.48, 6.29, 3.32], [3.36, 1.24, 1.41], [6.99, 2.94, 9.38], [6.08, 7.52, 3.9], [1.81, 0.89, 9.94], [6.73, 6.74, 1.52], [8.84, 0.77, 2.61], [1.16, 0.86, 6.45], [0.84, 1.63, 2.32], [7.64, 10.73, 8.83], [0.16, 8.19, 5.71], [3.18, 5.62, 7.03], [5.7, 6.5, 6.26], [2.88, 4.24, 3.04], [4.51, 2.1, 9.78], [8.11, 9.79, 0.83], [1.54, 10.31, 4.09], [7.52, 2.48, 4.02], [5.89, 8.95, 9.96], [2.57, 1.8, 4.34], [9.41, 7.34, 1.11], [1.44, 9.91, 1.04], [4.15, 10.23, 3.04], [6.37, 4.81, 3.41], [6.41, 0.89, 1.54], [7.47, 6.42, 9.92], [0.51, 9.56, 9.48], [1.7, 5.87, 0.96], [9.92, 1.66, 4.83], [4.25, 3.65, 5.29], [3.11, 7.3, 3.43], [5.69, 1.18, 5.65], [9.92, 7.18, 7.77], [8.0, 7.79, 5.59], [3.43, 10.58, 6.01], [1.52, 5.48, 9.13], [9.64, 3.42, 2.63], [1.65, 7.56, 7.62], [3.77, 7.0, 9.24]], "P": [[1.7, 10.14, 10.25], [0.37, 7.21, 6.83]], "Si": [[3.5, 3.11, 3.95], [2.61, 6.38, 8.35], [6.42, 9.63, 8.61], [7.96, 0.6, 1.27], [5.02, 10.61, 6.22], [1.28, 4.73, 10.57], [8.04, 3.94, 6.7], [6.85, 6.31, 3.11], [2.18, 0.47, 5.27], [8.51, 1.15, 4.13], [6.37, 7.87, 5.76], [0.03, 4.32, 5.86], [5.45, 3.37, 9.57]], "Ti": [[8.09, 6.93, 8.27], [9.21, 9.09, 5.16], [8.01, 8.03, 0.37], [9.6, 9.98, 8.68], [1.97, 0.3, 2.43], [2.08, 5.91, 2.71], [4.43, 8.4, 2.98], [4.79, 4.93, 6.64], [10.33, 1.58, 6.96]]}}, "density": {"method": "The volume that VASP's r²SCAN+rVV10 gave after the learned potential's quench.", "known_error": "It was 4% from the measured density (root mean square) in 45 oxide glasses and dense films.", "g_per_cm3": 2.88}, "thermal_conductivity": {"method": "Calculated by the harmonic theory of Allen and Feldman, in r²SCAN+rVV10 without spin, by our plane-wave PAW DFT code. That relaxed the cell's atoms again at its volume, to 0.003 eV/Å, and found its force constants by perturbation theory, at 500 eV and Γ. They were interpolated to 4×4×4 wavevectors, with the long-ranged forces of the Born charges. A mode's diffusivity sums its couplings to the others by the heat flux, and we gave that sum's delta function a Gaussian's standard deviation of 1.4 meV, which is four spacings of the lower half of the modes. The modes have Bose–Einstein statistics, and the structure is frozen at every temperature. Anharmonicity, the long free paths of sound waves, any electrons' heat and a film's interfaces are left out.", "known_error": "It usually reads low, and it failed its check on films. For about 55 bulk oxide glasses at room temperature, it gave a median 0.8 of the measured value, and 0.65 to 1.1 for eight in ten. About a quarter of those were measured as diffusivities, which we multiplied by our own heat capacities. For 19 oxide and nitride films the median was 0.8 too, but that range was 0.5 to 1.6, and it predicted the changes between one laboratory's films no better than assuming none. In–Zn and In–Ga–Zn oxides read 0.45 to 0.75, and no oxide of Hf or Zr could be checked. Other temperatures are nearly unchecked, and the cold values can be much lower still, as Si₃N₄'s was at 100 K.", "at_300_k_w_per_m_k": 0.968, "along_x_y_and_z_at_300_k_w_per_m_k": [0.938, 1.08, 0.881], "by_temperature_w_per_m_k": {"100 K": 0.464, "150 K": 0.658, "200 K": 0.794, "250 K": 0.894, "300 K": 0.968, "400 K": 1.07, "500 K": 1.13, "600 K": 1.17}}, "dielectric_response": {"method": "Perturbation theory in r²SCAN+rVV10 by our DFT code, on a shifted 2×2×2 mesh, with the ions' part from the harmonic modes at Γ. One soft mode can dominate that part in a cell.", "known_error": "These weren't themselves checked against measurements. In 356 oxide cells both constants were a median 2% above those of a method in VASP, whose static constant erred by about 25% against measured oxides. That one was 1.6 to 1.8 times too high for five of nine films with much La or Zr, and only 0.4 to 0.6 of the four highest measured constants, those of Nb₂O₅, SrTa₂O₆, LaLuO₃ and a bismuth borate.", "electronic_dielectric_constant": 2.98, "static_dielectric_constant": 8.42, "mean_born_charges_e": {"Al": 2.95, "O": -1.89, "P": 4.13, "Si": 3.53, "Ti": 4.12}}, "run_times": ["r²SCAN+rVV10 relaxation, perturbation theory with a field and Allen–Feldman sums in our DFT code (98 atoms): 399 s on 16 vCPUs (AMD EPYC)."]}